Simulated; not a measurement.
{"formula": "Li3CeAs2", "space_group": "P-3m1", "property": "magnetic ordering temperature, exchange couplings and magnons", "method": {"name": "r²SCAN fit to collinear orders' energies, with a classical Monte Carlo", "program": "The DFT code and UppASD 6.0.2", "known_error": "Our tests had too few crystals with such spins to give its error."}, "notes": ["These values belong to the calculated collinear order, which may well not be the real one, and another order would have others.", "The couplings are from the energies of collinear orders, with the relaxed crystal held. 16 runs were made, in cells of up to 24 atoms. The k-meshes have 48 to 144 points.", "The Curie–Weiss temperature is much rougher than an ordering temperature, and can have the wrong sign where couplings compete.", "With the same couplings, quantum spins S would have mean-field and Curie–Weiss temperatures (S + 1)/S times as large as these classical ones.", "The remaining notes are on the crystal's structure and ground state.", "r²SCAN leaves the 4f electron of trivalent Ce at the Fermi level, which can make an insulator a metal. A partly filled 4f shell has several states in r²SCAN, and a calculation can end in one that is up to 0.1 eV per atom above the lowest.", "In our tests on intermetallic compounds and pnictides of trivalent Ce, HSE06 narrowed the gap in over a third, and widened it in most others. So the gap in r²SCAN can be too wide as well as too narrow.", "r²SCAN can choose the wrong magnetic order, or give one to a crystal that really has none."], "caution": "Some of these results are doubtful; see the notes after them.", "structure": {"cell": {"a": 4.321, "c": 6.994}, "sites": [["Li", "1a", 0, 0, 0], ["Li", "2d", "1/3", "2/3", 0.1408], ["Ce", "1b", 0, 0, 0.5], ["As", "2d", "1/3", "2/3", 0.7583]], "relaxed_in": "r²SCAN", "starting_structure": "a calculated one from the Open Quantum Materials Database"}, "values": {"neel_temperature_K": null}, "ground_state": {"method": "r²SCAN", "program": "dft", "energy_above_hull_meV_per_atom": 0, "magnetic_order": "antiferromagnetic", "kind_of_order_is_decided_in_this_method": false}, "notes_on_the_results": {"notes": ["The fit is too poor for any of the figures below to be given as a value. Such a misfit comes from couplings of more than two spins, from orbitals that are filled differently in different orders, or from longer couplings than could be fitted.", "They are fitted to E = −Σ J e·e over pairs of unit vectors, so a positive J favours parallel spins. There are 5 couplings, out to 8.6 Å, which take in those of longer bonds. Of the couplings, 1 is too small to tell from none, and taken as none. The fit misses the energies by 0.06 meV per spin, where those energies span 0.73 meV per spin. The spins are Ce 1.0 μB, by the orders' net moments. Spin–orbit coupling is left out, and the functional describes the f moments of Ce badly, so what follows may be far from the truth.", "The chief couplings in meV, each with the first atom's number of such neighbours and how their spins lie: Ce–Ce −0.08 (6 at 4.32 Å, 67% opposed), +0.09 (6 at 7.48 Å, 33% opposed), −0.05 (12 at 8.22 Å, 67% opposed), −0.04 (6 at 8.64 Å, 67% opposed).", "All of one atom's couplings add up to: Ce +0.62 meV. In such a sum each counts as positive where it favours this order. In the model, parallel spins lie 0.71 meV per spin above this order, with the structure held.", "Cooled in UppASD, the model ends in a spiral or canted state, 0.28 meV per spin below this order. That gain is 48.1% of the cooled state's energy. In that state the Ce–Ce pairs at 7.48 Å that are opposed in this order have a mean cosine of +1.00, and the Ce–Ce pairs at 8.22 Å that are parallel in this order have a mean cosine of −0.50.", "In a classical Monte Carlo (UppASD) the cooled state orders at 3.6 K, against 4.6 K in mean field. That state isn't the collinear order that was calculated. The Curie–Weiss temperature is −3.1 K for these classical spins.", "The remaining notes are on the crystal's structure and ground state.", "The magnetic order is undecided, since the lowest states are too close to rank with confidence.", "The gap depends on the order: in r²SCAN and on the same k-points, another state, with a net moment of 1.0 μB per formula unit, has a gap that is 0.11 eV narrower."]}, "run_times": {"this_property": ["r²SCAN single point, 10 runs (24 atoms, 48 k-points, spin-polarised): 25 to 79 s each on 16 vCPUs, summing to 8.1 min.", "r²SCAN single point, 6 runs (12 atoms, spin-polarised): from 37 s (144 k-points) to 1.8 min (90 k-points) on 4 vCPUs (Intel Xeon), summing to 7.3 min.", "UppASD, classical Heisenberg Monte Carlo temperature scan with the model's ground state (4 spins and 60 couplings per cell, supercells of some thousands of spins): 40 s on 16 vCPUs (AMD EPYC).", "Together these used 2.8 vCPU-hours."]}}